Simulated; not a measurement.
{"formula": "Sc8As4S3", "space_group": "C2/m", "property": "plasma frequency and Fermi velocity", "method": {"name": "r²SCAN", "program": "The DFT code and BoltzTraP2 26.3.1", "known_error": "In our tests on 28 metals, its plasma frequencies missed the measured ones by 13% in the median and were mostly too high, most of all in the magnets Fe and FeSn, at 1.7 and 2.6 times the measured."}, "notes": ["BoltzTraP2 interpolated the bands from 476 irreducible k-points. The sums over the Fermi surface are at 300 K, without spin–orbit coupling. The plasma frequency is Drude's, unscreened. All electrons are taken to have one mean free path λ, which isn't calculated. Correlations that make electrons heavier are left out."], "structure": {"cell": {"a": 10.638, "b": 10.65, "c": 7.512, "beta": 134.74}, "sites": [["Sc", "4g", 0, 0.2493, 0], ["Sc", "4h", 0, 0.25, 0.5], ["Sc", "4i", 0.2456, 0, 0.4945], ["Sc", "4i", 0.2488, 0, 0.9966], ["As", "2a", 0, 0, 0], ["As", "2d", 0, 0.5, 0.5], ["As", "4e", 0.25, 0.25, 0], ["S", "2c", 0, 0, 0.5], ["S", "4f", 0.25, 0.25, 0.5]], "relaxed_in": "r²SCAN", "starting_structure": "a calculated one from the Alexandria database"}, "values": {"plasma_frequency_eV": 2.87, "rms_fermi_velocity_1e5_m_per_s": 3.63, "resistivity_times_mean_free_path_1e-16_ohm_m2": 24.4, "lowest_plasma_frequency_eV": 2.73, "highest_plasma_frequency_eV": 2.99, "resistivity_times_mean_free_path_along_best_axis_1e-16_ohm_m2": 22.2, "resistivity_times_mean_free_path_along_worst_axis_1e-16_ohm_m2": 27.0}, "ground_state": {"method": "r²SCAN", "program": "dft", "energy_above_hull_meV_per_atom": 39, "magnetic_order": "none"}, "notes_on_the_results": {"notes": ["The plasma frequency is 2.99 eV at 6° from a, 2.87 along b and 2.73 at 6° from the normal to the ab plane, with a root mean square of 2.87. On their own k-mesh, these sums have 0.48 states per eV and atom at the Fermi level.", "The resistivity times λ is 22.2 × 10⁻¹⁶ Ω m² at 8° from a, 24.5 along b and 27.0 at 8° from the normal to the ab plane, with a harmonic mean of 24.4."]}, "run_times": {"this_property": ["r²SCAN single point with band energies, 5 runs (15 atoms, 144 k-points): from 13 s (bands at 68 k-points) to 48 s (bands at 476 k-points) on 16 vCPUs (AMD EPYC), summing to 2.6 min.", "BoltzTraP2, band interpolation and Boltzmann transport, 3 runs (15 atoms, 6 bands): from 3 s (68 irreducible k-points) to 3 s (476 irreducible k-points) on 4 vCPUs (AMD EPYC), summing to 9 s.", "Together these used 43 vCPU-minutes."]}}